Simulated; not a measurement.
{"formula": "NiIrTeO6", "space_group": "P-31c", "property": "magnetic ordering temperature, exchange couplings and magnons", "method": {"name": "r²SCAN linear response, with a classical Monte Carlo", "program": "The DFT code and UppASD 6.0.2"}, "notes": ["These values belong to the calculated collinear order, which may well not be the real one, and another order would have others.", "The spins are turned slightly, with all the electrons free to relax, and the energy is mapped on E = −Σ J e·e over pairs of unit vectors, so a positive J favours parallel spins.", "The response leaves out the U with which the crystal was relaxed.", "The model leaves out anisotropy, which can hold a collinear order against a small gain.", "The Curie–Weiss temperature is much rougher than an ordering temperature, and can have the wrong sign where couplings compete.", "A coupling's neighbours are the number of such pairs that an atom of its first site has, on average.", "The values leave out spin–orbit coupling.", "The remaining notes are on the crystal's structure and ground state.", "The magnetic orders were compared without spin–orbit coupling, which is strong on Ir, and can change which is lowest.", "r²SCAN+U can choose the wrong magnetic order, or give one to a crystal that really has none."], "caution": "Some of these results are doubtful; see the notes after them.", "structure": {"cell": {"a": 5.147, "c": 8.687}, "sites": [["Ni", "2b", 0, 0, 0], ["Ir", "2c", "1/3", "2/3", 0.25], ["Te", "2d", "2/3", "1/3", 0.25], ["O", "12i", 0.0052, 0.349, 0.6311]], "relaxed_in": "r²SCAN+U (U = 2.4 eV on Ni)", "starting_structure": "a calculated one from the Alexandria database"}, "values": {"curie_temperature_K": null, "mean_field_temperature_K": null, "curie_weiss_temperature_K": 23, "model_keeps_the_order": false, "magnon_bandwidth_meV": null, "mean_spins_with_what_they_induce_μB": {"Ni": 1.95, "Ir": 0.98}, "chief_couplings": [{"pair": "Ni–Ir", "distance_Å": 3.68, "neighbours": 3, "spins": "parallel", "J_meV": 2.3}, {"pair": "Ni–Ir", "distance_Å": 3.68, "neighbours": 3, "spins": "opposed", "J_meV": 0.9}, {"pair": "Ni–Ir", "distance_Å": 6.33, "neighbours": 6, "spins": "half opposed", "J_meV": -0.6}, {"pair": "Ni–Ni", "distance_Å": 4.34, "neighbours": 2, "spins": "opposed", "J_meV": -1.3}, {"pair": "Ni–Ni", "distance_Å": 6.73, "neighbours": 6, "spins": "opposed", "J_meV": -0.9}, {"pair": "Ni–Ni", "distance_Å": 6.73, "neighbours": 6, "spins": "opposed", "J_meV": -0.5}, {"pair": "Ir–Ir", "distance_Å": 5.15, "neighbours": 6, "spins": "parallel", "J_meV": 9.0}, {"pair": "Ir–Ir", "distance_Å": 5.26, "neighbours": 6, "spins": "parallel", "J_meV": 0.5}]}, "ground_state": {"method": "r²SCAN+U", "program": "dft", "energy_above_hull_meV_per_atom": 91, "magnetic_order": "ferrimagnetic", "kind_of_order_is_decided_in_this_method": false}, "notes_on_the_results": {"notes": ["An oxide or a halide without a gap is often a false metal, whose couplings can be far from the real crystal's.", "In this calculation it is a metal.", "All of one atom's couplings add up to: Ni +14.1, Ir +54.9 meV. In such a sum each counts as positive where it favours this order. The model fades them out between 12 and 24 Å, and each sum is of the faded ones, though the chief couplings are given whole. Pairs that the crystal's symmetry relates have different couplings in this order, which no Heisenberg model on a rigid lattice would give. The couplings are therefore averaged for all but the magnons, and then add up to: Ni +9.63, Ir +50.4 meV. In the model, parallel spins lie 2.0 meV per spin above this order, with the structure held.", "Cooled in UppASD, the model ends in a spiral or canted state, 0.54 meV per spin below this order. That gain is 3.5% of the cooled state's energy. In that state the Ni–Ir pairs at 3.68 Å that are opposed in this order have a mean cosine of +0.32, and the Ni–Ir pairs at 3.68 Å that are parallel in this order have a mean cosine of +0.32.", "In a classical Monte Carlo (UppASD) the cooled state orders at 97 K, against 198 K in mean field. Since that state isn't the collinear order that was calculated, neither of its temperatures is given as a value. Couplings from small turns may not hold so far from the calculated order, so they suggest only that turning some spins would lower it. Pairs with the small moments of Ir carry 88% of the couplings. Such moments change their size as they turn, which the model leaves out, so the temperatures are rough. In a ferrimagnet the Curie–Weiss temperature describes only the susceptibility far above the transition, and says little about the transition itself.", "The response is on a k-mesh of 600 points, with a smearing of 0.1 eV.", "A metal's distant couplings converge slowly. In our test on 142 metals of up to 16 atoms, by the force theorem, a k-mesh 1.5 times as fine, with the couplings faded out by 36 Å, changed the mean-field temperature by a median 1%. It changed those stiffnesses and magnon speeds that we would give as values by a median 3%, and one in ten by over 14%, and it reversed the order's stability against small turns in 9 of the metals.", "The remaining notes are on the crystal's structure and ground state.", "The gap with spin–orbit coupling isn't given, since it didn't pass our checks.", "The magnetic order is undecided, since the lowest states are too close to rank with confidence.", "The Ir ions lie on a symmetry axis and, by a rough count from the net moment, may have their d level partly filled. Uniform strains that split it led to no clearly lower state, but no run started from a Jahn–Teller distortion that alternates from ion to ion. So r²SCAN+U could have missed a gap that needs such a distortion, or an order of the orbitals or charges.", "The crystal comes out as a metal with its U, which suits insulators: a U favours moments, and an order of charges or orbitals that would open a gap can be missed."]}, "run_times": {"this_property": ["r²SCAN single point (18 atoms, 75 k-points, spin-polarised, light settings): 14 s on 4 vCPUs (AMD EPYC).", "r²SCAN single point with exchange couplings (18 atoms, 600 k-points, spin-polarised): 12 min on 16 vCPUs (Intel Xeon).", "UppASD, classical Heisenberg Monte Carlo temperature scan with the model's ground state and spin waves (4 spins and 2,288 couplings per cell, supercells of some thousands of spins): 12 min on 2 vCPUs (AMD EPYC).", "Together these used 3.7 vCPU-hours."]}}